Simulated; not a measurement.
{"formula": "CaZnSi2O6", "space_group": "C2/c", "property": "point defect", "of": {"defect": "F on O's site", "site": ["O", "8f", 0.1396, 0.2492, 0.6775]}, "method": {"name": "HSE06 supercell at one k-point, with the atoms held where r²SCAN left them after a search in PBEsol, and corrected for its size", "program": "VASP 6.6.1, with our DFT code for the band gap and the permittivities, and pydefect 0.10.1 for the correction", "known_error": "Twenty donors' levels were 0.13 eV from measured ones on average, but the eight deeper than 0.1 eV were 0.3 off and the worst 1.2."}, "notes": ["Only the nearest neighbours are listed, so longer bonds may be left out.", "The remaining notes are on the crystal's structure and ground state.", "The gap in r²SCAN is typically 20 to 30% too narrow, by our tests."], "caution": "Some of these results are doubtful; see the notes after them.", "values": {"host_band_gap_eV": 6.17, "stable_charges": [1, -1], "transition_levels": [{"charges": "+1/-1", "above_valence_band_eV": 5.2, "below_conduction_band_eV": 0.97}]}, "structure": {"cell": {"a": 9.815, "b": 8.95, "c": 5.256, "beta": 105.93}, "sites": [["Ca", "4e", 0, 0.2009, 0.25], ["Zn", "4e", 0, 0.5943, 0.25], ["Si", "8f", 0.2136, 0.0927, 0.7699], ["O", "8f", 0.1164, 0.4111, 0.1439], ["O", "8f", 0.1396, 0.2492, 0.6775], ["O", "8f", 0.1499, 0.0186, 0.005]], "relaxed_in": "r²SCAN", "starting_structure": "a measured one from the Crystallography Open Database"}, "ground_state": {"method": "r²SCAN", "program": "our DFT code", "energy_above_hull_meV_per_atom": 10, "magnetic_order": "none"}, "notes_on_the_results": {"notes": ["Charges from +1 to −1 were calculated, in a supercell of 80 atoms whose images lie 9.8 Å apart. There, at one mean-value k-point, away from Γ, VASP relaxed 13 defect structures with PBEsol, and then, with r²SCAN, the best at each charge that the defect held. A relaxation stops, often at its first step in the second functional, once it is predicted to gain under 4 meV more in the first or 8 meV in the second, and that gain is counted. One that runs out of steps may have up to 50 meV left. The size correction (after Kumagai and Oba) uses a static permittivity of 8.1 to 10.8 by axis. Of three sites it is on the one that is lowest at a charge of +1, by 0.40 and 1.55 eV in PBEsol. Its other charges were started only there, and on another site its levels may differ.", "VASP then ran HSE06 on four of the defect's structures and on the perfect cell, with the atoms held. Those are the states that were stable in r²SCAN or might become so, and the hybrid hasn't tested any other charge. The valence-band top is the perfect cell's highest level, moved by r²SCAN's step from its k-point to the true top, and the gap of 6.2 eV is HSE06's by our DFT code.", "As the Fermi level rises through the gap, the defect's charge goes from +1 to −1. (+1/−1) lies 5.20 eV above the valence-band top and 0.97 eV below the conduction-band bottom. It takes more than one electron at once (negative U), and there the charge 0 lies 0.84 eV higher.", "Counting from the valence-band top, the study from r²SCAN's energies, in the same gap, has (+1/−1) at 5.12 eV.", "At a charge of +1, it has 1 Si at 1.64 Å, 1 Zn at 2.47 Å and 1 Ca at 2.50 Å, where O had 1 Si at 1.59 Å, 1 Zn at 2.07 Å and 1 Ca at 2.33 Å. At a charge of −1, it has 2 Si at 1.96 to 2.29 Å, 2 O at 2.35 Å and 2 Ca at 2.43 to 2.48 Å, where O had 1 Si at 1.59 Å, 1 Zn at 2.07 Å and 1 Ca at 2.33 Å (of which 1 Zn is now 2.77 Å away), and lies 1.6 Å off the site, and one O atom has moved 0.8 Å away from the defect's site.", "HSE06 often makes so wide a gap too narrow, by a few tenths of an eV or, in the widest, by over 2 eV, so levels may lie further from one edge or both than is given, and one just inside the true gap may be missed."]}, "run_times": {"this_property": ["Our DFT code, r²SCAN single point (20 atoms, 45 k-points): 12 s on 4 vCPUs (AMD EPYC).", "Our DFT code, HSE06 single point with band energies (20 atoms, 30 k-points, bands at 2 k-points): 49 s on 16 vCPUs (AMD EPYC).", "Our DFT code, r²SCAN single point with band energies (20 atoms, 90 k-points, bands at 4 k-points): 29 s on 4 vCPUs (AMD EPYC).", "Our DFT code, r²SCAN DFPT Γ-point phonons, permittivity and Born charges with their ground state (20 atoms, 45 k-points, further k-points of its own for the field's response): 28 s on 16 vCPUs (AMD EPYC).", "pydefect, finite-size charge corrections, 17 runs: 2 to 3 s each on 4 vCPUs (AMD EPYC), summing to 47 s.", "Its runs, timed or not, include those on the perfect crystal, and the semilocal search for the defect's structures."]}}